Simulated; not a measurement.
{"formula": "Li3Sc3ZrSe8", "space_group": "R-3m", "property": "spin–orbit splittings at the band edges", "method": {"name": "r²SCAN with spin–orbit coupling", "program": "dft", "known_error": "In our tests on 11 semiconductors with no atom heavier than tellurium, r²SCAN's split-off energies were typically 5% under the measured ones (in Carrier and Wei, arXiv:cond-mat/0403409), while its gaps are usually too narrow, and its spin splittings have had only one test against measurement (Sakano et al., arXiv:1205.3005)."}, "notes": ["The bands, and so the gap, were made self-consistent with spin–orbit coupling, with no atom moved.", "The crystal has an inversion, which with time reversal keeps every level twofold, so no band's spins are split.", "The remaining notes are on the crystal's structure and ground state.", "The gap in r²SCAN is typically 20 to 30% too narrow, by our tests."], "values": {"r²SCAN_gap_without_the_coupling_eV": 1.2, "r²SCAN_gap_with_the_coupling_eV": 1.05, "valence_top_at": "Γ", "conduction_bottom_at": "Γ", "valence_split_off_energy_eV": 0.44, "valence_spin_splitting_meV": 0, "valence_spin_splitting_coefficient_α_eV_Å": 0, "conduction_spin_splitting_meV": 0, "conduction_spin_splitting_coefficient_α_eV_Å": 0}, "structure": {"cell": {"a": 7.703, "c": 19.308}, "sites": [["Li", "9d", 0.5, 0, 0.5], ["Sc", "9e", 0.5, 0, 0], ["Zr", "3a", 0, 0, 0], ["Se", "6c", 0, 0, 0.253], ["Se", "18h", 0.1662, 0.8338, 0.0799]], "relaxed_in": "r²SCAN", "starting_structure": "a calculated one from the Alexandria database"}, "ground_state": {"method": "r²SCAN", "program": "dft", "energy_above_hull_meV_per_atom": 4, "magnetic_order": "none"}, "notes_on_the_results": {"notes": ["Without the coupling, the valence edge at Γ has three levels within 166 meV. With it, the second pair of levels there lies 101 meV lower than the first, and the third 509 meV lower. That fits one threefold level which the crystal field has split, with a split-off energy of 436 meV, though the levels' orbitals weren't examined.", "Without the coupling, the conduction edge at Γ has three levels within 34 meV. With it, the second pair of levels there lies 33 meV higher than the first, and the third 47 meV higher. The closest fit to one threefold level has a split-off energy of 26 meV. That doesn't count as a value, since unrelated levels can fit so small an energy by chance."]}, "run_times": {"this_property": ["r²SCAN+SOC single point with band energies (15 atoms, 3×3×3 k-mesh, with a search for the band edges over many further k-points): 10 s on 16 vCPUs (AMD EPYC)."]}}